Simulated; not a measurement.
{"formula": "Sn3W(PO4)6", "space_group": "R3", "property": "orbital make-up of the electronic states", "method": {"name": "r²SCAN, with Löwdin's projections of the states", "program": "our DFT code", "known_error": "In our tests on 61 crystals, our DFT code and VASP agreed within 0.05 eV on a centre and 1 point on a share nine times in ten, but another choice of orbitals often changes a share by 10 to 60% of itself, and typically moves a centre by 0.1 eV, or by 0.3 for an early metal's d and 0.7 for a metal's p."}, "notes": ["Our DFT code projects the states on free atoms' orbitals, made orthogonal by Löwdin's method, and our own script averages over energy, so counts and shares are approximate.", "A shell's centre is the mean energy of the middle 80% of its filled states, over all its element's atoms, and its marks are the means around their 10% and 90% points. Its count includes its share of the bonds, so a formally empty shell has one too.", "What a shell has below the lowest energy that is counted, as in the 2s bands of N, O and F, is left out, so its count can be short.", "Energies are from the valence-band top, and states are counted down to −12 eV, or −17 for Sn 5s. A shell may have gaps between its marks, so its centre is a mean and needn't be a level. Weight in a distant band can pull a mark far out, and the centre too.", "The shares of the highest filled and the lowest empty state are means over any states that are degenerate with them. Those within 0.3 eV can differ, since a flatter band nearby can outweigh that state.", "The rest of the states lies in shells that aren't named, such as most elements' outer s, or in no orbital, as between the atoms. Most metals' empty p shells aren't projected on, so their neighbours' counts and shares take in part of that weight.", "These states are calculated without spin–orbit coupling, which would split Sn 5p and W 5d.", "The remaining notes are on the crystal's structure and ground state.", "In a wide-gap oxide of Ti, V, Nb, Ta, Mo or W, the gap in r²SCAN is typically 0 to 15% below the measured edge of absorption, by our tests.", "With spin–orbit coupling a gap in r²SCAN is usually too narrow, so it needn't be nearer the real one than the gap without."], "caution": "The crystal's structure or ground state is in some doubt; see the notes after the results.", "structure": {"cell": {"a": 8.501, "c": 22.453}, "sites": [["Sn", "3a", 0, 0, 0], ["Sn", "3a", 0, 0, 0.2137], ["Sn", "3a", 0, 0, 0.5053], ["W", "3a", 0, 0, 0.7154], ["P", "9b", -0.0002, 0.2867, 0.6071], ["P", "9b", -0.0037, 0.7163, 0.109], ["O", "9b", -0.0048, 0.8177, 0.7645], ["O", "9b", 0.0059, 0.8085, 0.0507], ["O", "9b", 0.0722, 0.2209, 0.5569], ["O", "9b", 0.0875, 0.2263, 0.2647], ["O", "9b", 0.1878, 0.7441, 0.8271], ["O", "9b", 0.1775, 0.729, 0.1206], ["O", "9b", 0.128, 0.4875, 0.6158], ["O", "9b", 0.1526, 0.4826, 0.3321]], "relaxed_in": "r²SCAN", "starting_structure": "a calculated one from the Materials Project"}, "values": {"filled_shells": {"Sn 5s": {"electrons_per_atom": 0.6, "centre_eV": -8.42, "lower_mark_eV": -9.9, "upper_mark_eV": -4.6}, "Sn 5p": {"electrons_per_atom": 0.9, "centre_eV": -5.67, "lower_mark_eV": -8.2, "upper_mark_eV": -2.3}, "W 5d": {"electrons_per_atom": 3.1, "centre_eV": -5.36, "lower_mark_eV": -9.1, "upper_mark_eV": -2.1}, "P 3p": {"electrons_per_atom": 1.0, "centre_eV": -5.08, "lower_mark_eV": -7.5, "upper_mark_eV": -2.2}, "O 2p": {"electrons_per_atom": 5.0, "centre_eV": -2.81, "lower_mark_eV": -7.0, "upper_mark_eV": -0.5}}, "shares_within_0.3_eV_of_the_valence_band_top_percent": {"O 2p": 98, "the rest": 1}, "shares_within_0.3_eV_of_the_conduction_band_bottom_percent": {"W 5d": 61, "O 2p": 31, "P 3p": 3, "the rest": 5}, "shares_of_the_highest_filled_state_percent": {"O 2p": 99, "the rest": 1}, "shares_of_the_lowest_empty_state_percent": {"W 5d": 60, "O 2p": 29, "P 3p": 3, "Sn 5s": 2, "the rest": 6}}, "ground_state": {"method": "r²SCAN", "program": "our DFT code", "energy_above_hull_meV_per_atom": 5, "magnetic_order": "none"}, "notes_on_the_results": {"notes": ["The remaining notes are on the crystal's structure and ground state.", "The crystal's relaxation moved far from the starting structure."]}, "run_times": {"this_property": ["Our DFT code, r²SCAN single point with density of states (34 atoms, 4×4×4 k-mesh, 8×8×8 k-mesh for the density of states): 84 s on 16 vCPUs (AMD EPYC)."]}}